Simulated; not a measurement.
{"film": "amorphous In–Zn oxide (In:Zn = 1:2)", "defect": "one or two trapped holes", "series": "Trapped holes in amorphous In–Zn oxide (In:Zn = 1:2), from site to site", "method": "Plane-wave PAW DFT in our DFT code, at the one k-point (¼, ¼, ¼) and at the film's own fixed lattice. r²SCAN found the structures, with the middle of a smooth cutoff at 330 eV in the searches and then at 540 eV. HSE06, DD-PBE0 and HISS are single points at those structures, at 510 eV. DD-PBE0 has 1/ε∞ = 0.249 of exact exchange, by the film's calculated ε∞, and HISS is a double range-separated hybrid. An even number of electrons was relaxed without spin, and then tested for a lower magnetic state in r²SCAN, but not in the hybrids. \"HSE06, relaxed\" is no single point, but has each structure converged again in HSE06. At each charge DFT relaxed starting structures about the site. Where a first round of those gave a form of the wanted sort, with an even number of electrons, a learned potential proposed more. The lowest form of that sort was taken, which needn't be the lowest in the cell. Where hops were searched, it then settled, step by step, into any lower minimum that it reaches with its charge kept, either over less than 0.2 eV or, if that minimum is no hop away, by a way no higher than its lowest hop. The film wasn't annealed about it. No atom comes or goes, and charge 0 is the perfect film. At +2 two O are bonded, as a peroxide. The first starts lay within about 3.5 Å of the chosen O, and were followed wherever they relaxed to. At +1 one hole is trapped, within 4.2 Å of the chosen O, and may lie on other atoms. A single hole counts as trapped if two atoms have at least 0.45 of its spin in r²SCAN, by Hirshfeld's moments. r²SCAN tends to spread a hole, and to distort the film too little about it. It may find none where a hybrid would, and the hybrids' single points may bind one too weakly. That, or a missed form, would make the correlation energy U too low. So a hole was also relaxed in HSE06 directly, with the metals pushed back from one O near the defect, and the spin set there. It began from r²SCAN's lowest minimum, or from the form with no hole, and r²SCAN's starts may include its result. In \"HSE06, relaxed\", levels and comparisons between sites take the lower of the two forms, unless that hole went over 4.2 Å away. Where it's over 0.1 eV the lower, those comparisons leave out the other methods' values that involve this charge, as a film's means always do. They leave out those values in every method where HSE06's hole didn't stay at the defect, and r²SCAN's lies over 0.2 eV above one that spread or went elsewhere. A formation energy has the Fermi level at the same method's conduction edge and has Kumagai and Oba's correction for a charge's images. A level (q/q′) is the Fermi level at which those charges' lowest forms tie. Unless they say otherwise, levels are counted from the same method's conduction edge in the perfect cell, with its atoms at rest, so a positive one is in the band. The valence edge is that cell's highest filled level, and a level under it means that the holes would rather be in the band. Two charges' forms may lie at different places, and what is calculated from both then includes the energy of that move. The edges are from a 2×2×2 mesh through Γ. Electrons that spread over more than a quarter of the atoms are the band's, and give no value. Atoms' charges and spins, lengths and harmonic wavenumbers are r²SCAN's, the last with all but the defect's own atoms held. A free energy adds the ideal gases, those atoms' modes and an O₂'s spin states, less the chosen O's three modes for each O of the film that those atoms include or replace, and no other change in the film's vibrations or edges. To see whether the glass itself had relaxed, each of r²SCAN's forms was undone and relaxed, which can miss a gain. A form one hop away wasn't, and may include one. It's the end of a hop that was recorded, and others may end lower. In, Ga and Zn count as bonded to O, F or N within 2.65, 2.35 and 2.5 Å, and to Cl within 0.35 more. Two anions are bonded within 2.1 Å, or 2.3 with Cl. A metal's count of O leaves out an added O₂. Its bond to O is broken or made if it passes that length by 0.15 Å on both sides. Coordinates are in Å from the middle of the defect's anions, or from the O that has most of a lone hole, as are a form's distances to the chosen site and to other forms. The film's change leaves out any atom that is added or taken out, with its bonds.", "film's_making": "The film is modelled by 7 cubic, periodic and stoichiometric cells of 156 atoms, with no surface and no hydrogen of their own. A learned potential cooled each from a melt, at 10 K/ps from 1,900 to 700 K, at no pressure. 1 more of this film's cells was dropped for beginning to crystallise. r²SCAN relaxed the cells to zero pressure, though a cube keeps a shear stress of about 1 GPa, and aged them: it put a vacancy (neutral, and +2) or a proton at each O, or a hydride beside each metal atom, relaxed, undid that and relaxed again, and kept any form that was over 0.04 eV lower with no O–O or metal–metal bond. A wider search can still find lower ones. A sputtered or ALD film isn't made so, and its structure may differ.", "known_errors": "At 30 sites of ten such defects in three compositions, r²SCAN's search was repeated with up to twice the starts and other random shakes. Of their 55 forms, 51 kept their energy within 0.05 eV. The other four differed by 0.3 to 0.5 eV (20 to 35% of r²SCAN's mean gap), two each way, so a search can miss a lower form. In cells four times as large, relaxed again in r²SCAN at the lower cutoff and with no new search, 55 formation energies moved by 0.13 eV, and 39 levels by 0.12 (root mean squares; both about 9% of that gap). Those of charged added O, of two holes and of two trapped electrons moved by up to 0.5. One lone hole spread further there. At the same structures, 16 r²SCAN levels differed in VASP by 0.04 eV, and 47 formation energies by 0.08 (root mean squares; 3 and 6% of that gap). From each method's conduction edge, 27 two-electron levels of added O, and of N, F or Cl in an O's place, lay on average 0.60 eV higher in r²SCAN than in the RPA with G₀W₀'s edge, and 0.42 higher in HSE06 (20 and 14% of G₀W₀'s gap). DD-PBE0's and HISS's differed from the RPA's by 2 and 4% of it (root mean squares).", "lab_check": "No energy or level of this defect in an amorphous film was compared with a measurement, so those and their trends with composition are unchecked. We found no sound measured energy of a peroxide of In, Ga or Zn. In crystals, the enthalpies of making Li₂O₂, SrO₂ and BaO₂ from their metals' oxides and O₂ were compared with measured ones, at 298 K and with r²SCAN's harmonic modes. HSE06's were too high by 0.29 eV for each added O (a root mean square; 49% of their size), which misses our bar of 0.2 eV, DD-PBE0's by 49%, HISS's by 41% and r²SCAN's by 27%. HSE06's changes between metals were off by 17% of the measured changes, within our bar of 50%. In crystalline β-Ga₂O₃ a spin resonance is put down to a hole that traps itself on one O, though that is disputed. r²SCAN's search found none there, which is a miss. HSE06's direct relaxation was added after that, and so doesn't count, but traps one, with its level 0.14 eV (3% of the gap) over the valence edge. HSE06's gap of amorphous InGaZnO₄ is 21% under measured ones, and DD-PBE0's and HISS's are 8 to 9% over.", "cell": {"atoms": "In24 Zn48 O84", "side_Å": 12.48, "film's_density_g/cm³": 6.17}, "site": "cell 5, site 143, an O that was chosen for having the largest share of its cell's highest filled level in r²SCAN", "that_O_in_the_perfect_film": {"its_metals_(and_how_many_O_each_has)": "Zn at 1.87 Å (4 O), Zn at 1.90 Å (4 O), Zn at 1.92 Å (4 O)", "Bader_charge_e": -1.27, "electron's_potential_energy_over_the_mean_at_O_eV": 0.85, "atoms_within_3.5_Å_of_it_xyz": "O 0.00 0.00 0.00; Zn -1.52 1.02 0.39; Zn 0.48 -1.06 1.51; Zn -0.10 -1.02 -1.62; Zn 2.67 0.06 -0.48; O 1.76 -0.32 -2.17; O 2.38 -1.40 0.75; O -0.88 1.82 -2.17; O -1.58 0.92 2.46; O -3.17 0.23 -0.42; O -0.53 -2.64 1.87; O -1.88 -0.99 -2.52; O 1.05 -0.08 3.13; O 2.80 1.78 0.48; O 0.38 -2.95 -1.59; Zn 2.20 1.28 2.25; In 1.05 1.64 -2.81"}, "cell's_gap_eV": {"r²SCAN": 0.97, "HSE06": 2.05, "DD-PBE0": 2.73, "HISS": 2.95, "HSE06, relaxed": 2.1}, "calculated_static_permittivity_in_the_correction": 14.1, "charges": [{"charge": "+2", "starting_structures": "49, of which 2 shared their charge with a band, or had no bond to hold it", "it_is": "a peroxide ion", "bonds": ["O–O at 1.497 Å"], "its_anions": [{"atom": "O", "its_metals_(and_how_many_O_each_has)": "Zn at 2.05 Å (4 O), Zn at 2.06 Å (4 O), Zn at 2.24 Å (5 O)", "Bader_charge_e": -0.71}, {"atom": "O", "its_metals_(and_how_many_O_each_has)": "Zn at 1.89 Å (4 O), Zn at 2.03 Å (4 O)", "Bader_charge_e": -0.68}], "from_the_chosen_site_Å": 2.29, "film's_change": {"furthest_move": "O by 1.57 Å", "move_over_0.5_Å": "2 O and 1 Zn", "bonds_broken": "3 Zn–O", "bonds_made": "1 In–O and 1 Zn–O"}, "atoms_within_3.5_Å_xyz": "O -0.41 0.16 0.61; O 0.41 -0.16 -0.61; Zn -0.57 0.60 -2.03; Zn 1.56 -1.79 -0.24; Zn 0.56 -0.39 2.34; Zn -1.02 2.27 0.20; Zn -2.33 -0.52 0.85; O 2.16 -0.80 1.34; O -2.85 1.22 0.15; O -1.24 2.48 -1.75; Zn 3.24 0.58 0.38; O -2.19 -0.43 -2.46; O 0.59 3.14 1.08; O 0.50 -3.34 -0.19", "its_own_atoms'_wavenumbers_cm⁻¹": [832, 597, 425, 293, 240, 160], "formation_energy_eV": {"r²SCAN": 2.14, "HSE06": 2.46, "DD-PBE0": 3.06, "HISS": 3.3, "HSE06, relaxed": 2.43}, "of_which_the_images'_correction_in_r²SCAN_eV": 0.39}, {"charge": "+1", "starting_structures": "11", "atoms_with_at_least_0.1_of_the_hole's_spin": [{"atom": "O", "its_metals_(and_how_many_O_each_has)": "Zn at 1.88 Å (5 O), Zn at 1.92 Å (4 O), Zn at 1.94 Å (4 O)", "Bader_charge_e": -1.03, "spin": 0.43}, {"atom": "O", "its_metals_(and_how_many_O_each_has)": "Zn at 1.94 Å (4 O), Zn at 1.96 Å (4 O), In at 2.14 Å (6 O)", "Bader_charge_e": -1.15, "spin": 0.24, "from_the_first_Å": 2.67}], "from_the_chosen_site_Å": 0.27, "film's_change": {"furthest_move": "O by 0.39 Å", "bonds_broken": "1 Zn–O"}, "atoms_within_3.5_Å_xyz": "O 0.00 0.00 0.00; Zn -1.36 1.27 0.28; Zn 0.76 -0.95 1.48; Zn 0.07 -0.87 -1.74; O 1.76 0.09 -2.01; O -0.75 1.97 -2.01; O -1.36 1.07 2.36; O 2.59 -1.26 0.67; Zn 3.00 0.20 -0.52; O -2.99 0.38 -0.49; O -0.30 -2.49 1.82; O -1.70 -0.83 -2.59; O 0.61 -2.77 -1.67; O 1.28 0.07 3.06", "formation_energy_eV": {"r²SCAN": 1.03, "HSE06": 1.6, "DD-PBE0": 1.91, "HISS": 2.14, "HSE06, relaxed": 1.55}, "of_which_the_images'_correction_in_r²SCAN_eV": 0.09, "the_hole_as_it_relaxed_in_HSE06_directly,_with_that_method's_lengths_and_spins": {"atoms_with_at_least_0.1_of_the_hole's_spin": [{"atom": "O", "its_metals_(and_how_many_O_each_has)": "Zn at 1.94 Å (5 O), Zn at 1.96 Å (4 O), Zn at 2.00 Å (4 O)", "spin": 0.69}, {"atom": "O", "its_metals_(and_how_many_O_each_has)": "Zn at 1.93 Å (4 O), Zn at 1.95 Å (4 O), In at 2.11 Å (6 O)", "spin": 0.18, "from_the_first_Å": 2.63}], "from_the_chosen_site_Å": 0.33, "from_the_other_charges'_forms_Å": {"+2": 2.2}, "film's_change": {"furthest_move": "O by 0.49 Å", "bonds_broken": "2 Zn–O", "bonds_made": "1 In–O and 1 Zn–O"}, "formation_energy_eV": {"HSE06, relaxed": 1.56}}}], "between_the_charges'_forms_in_r²SCAN_Å": {"+2 and +1": 2.2}, "levels_from_the_conduction_edge_eV": {"(+2/0)": {"r²SCAN": -1.07, "HSE06": -1.23, "DD-PBE0": -1.53, "HISS": -1.65, "HSE06, relaxed": -1.22}, "(+2/+1)": {"r²SCAN": -1.11, "HSE06": -0.86, "DD-PBE0": -1.15, "HISS": -1.16, "HSE06, relaxed": -0.88}, "(+1/0)": {"r²SCAN": -1.03, "HSE06": -1.6, "DD-PBE0": -1.91, "HISS": -2.14, "HSE06, relaxed": -1.55}}, "those_levels_over_the_valence_edge_eV": {"(+2/0)": {"r²SCAN": -0.1, "HSE06": 0.82, "DD-PBE0": 1.2, "HISS": 1.3, "HSE06, relaxed": 0.88}, "(+2/+1)": {"r²SCAN": -0.14, "HSE06": 1.19, "DD-PBE0": 1.57, "HISS": 1.79, "HSE06, relaxed": 1.22}, "(+1/0)": {"r²SCAN": -0.06, "HSE06": 0.45, "DD-PBE0": 0.82, "HISS": 0.81, "HSE06, relaxed": 0.55}}, "correlation_energy_U,_the_second_electron's_level_less_the_first's_eV": {"r²SCAN": 0.08, "HSE06": -0.74, "DD-PBE0": -0.76, "HISS": -0.98, "HSE06, relaxed": -0.67}, "notes": ["In r²SCAN the level (+2/0) is under the valence edge, so that charge's holes would rather be in the band.", "In r²SCAN the level (+2/+1) is under the valence edge, so that charge's holes would rather be in the band.", "In r²SCAN the level (+1/0) is under the valence edge, so that charge's holes would rather be in the band."], "note_on_the_runs": "A run of rough relaxations has up to four, with the time of all and the steps of the longest.", "run_times": ["rough r²SCAN relaxations of a search, in our DFT code, 26 runs (156 atoms): 136 to 998 s each on 4 vCPUs (AMD EPYC, Intel Xeon).", "relaxations with a learned potential, and not DFT (156 atoms): 6 s on one shared H100.", "r²SCAN relaxation and single point, in our DFT code, 2 runs (156 atoms): 127 to 292 s each on 8 vCPUs (AMD EPYC).", "single points in HSE06, DD-PBE0, HISS, with the search for lower states, in our DFT code, 2 runs (156 atoms): 1,941 to 3,945 s each on 16 vCPUs (Intel Xeon).", "HSE06 relaxation and single point, in our DFT code, 2 runs (156 atoms): 1,052 to 4,351 s each on 16 vCPUs (Intel Xeon).", "r²SCAN force constants by finite differences, in our DFT code, 2 runs (156 atoms): 172 to 287 s each on 8 vCPUs (AMD EPYC).", "HSE06 relaxation and single point, in our DFT code (156 atoms): 54 s on one H100.", "r²SCAN relaxation and single point, in our DFT code (156 atoms): 11 s on one H200.", "rough r²SCAN relaxations of a search, in our DFT code (156 atoms): 45 s on 8 vCPUs (AMD EPYC).", "single points in HSE06, DD-PBE0, HISS, with the search for lower states, in our DFT code (156 atoms): 35 s on one H200.", "HSE06 relaxation and single point, in our DFT code (156 atoms): 19 s on one H200.", "single points in r²SCAN, HSE06, DD-PBE0, HISS, with the search for lower states, in our DFT code (156 atoms): 94 s on one H200.", "single points in HSE06, with the search for lower states, in our DFT code (156 atoms): 32 s on one H200."]}